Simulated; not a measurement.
{"series": "Ag adatoms on faces of Pd", "what_changes": "the face", "about": "These values are gathered from the members' own records, and the series may have further members that aren't given here. A pair of members is compared in the methods that have both. The methods disagree on it if two put it in opposite orders, each by more than any stated margin, and it's otherwise too close to tell if one is within that margin. Signs are counted likewise. A percentage is null where the mean size is within the margin. Agreement between methods doesn't show that they're right.", "quantities": [{"quantity": "barrier for hopping, in the easiest direction, in eV", "methods_and_checks": ["Plane-wave PAW in the DFT code. Sites and paths were searched on a learned potential that was corrected to each member's first method, and were converged in every semilocal one, while any hybrid's values are single points. A barrier for hopping is the highest saddle on the lowest route that was found from the adatom's lowest site to a copy of it, less that site's energy. On flat faces, mostly of metals, r²SCAN+rVV10's barriers have a median error of 26% against 87 measurements, which misses our mark of 20%."], "members": [{"member": "Pd(100)", "note": "Its own record lists a doubt.", "PBEsol": 0.562, "r²SCAN+rVV10": 0.532, "RPBE": 0.404}, {"member": "Pd(111)", "note": "Its own record lists a doubt.", "PBEsol": 0.093, "r²SCAN+rVV10": 0.087, "RPBE": 0.072}], "agreement": {"margin": 0.02, "all methods": {"on_each_member's_sign": {"agree": 2, "disagree": 0}, "on_each_pair's_order": {"agree": 1, "disagree": 0}}, "r²SCAN+rVV10 against PBEsol": {"on_each_member's_sign": {"agree": 2, "disagree": 0}, "on_each_pair's_order": {"agree": 1, "disagree": 0}, "mean_difference": -0.018, "mean_absolute_difference_as_percent_of_the_mean_size": 5.5, "mean_absolute_difference_in_changes_between_members_as_percent_of_their_mean_size": 5.1}, "RPBE against PBEsol": {"on_each_member's_sign": {"agree": 2, "disagree": 0}, "on_each_pair's_order": {"agree": 1, "disagree": 0}, "mean_difference": -0.0895, "mean_absolute_difference_as_percent_of_the_mean_size": 27.3, "mean_absolute_difference_in_changes_between_members_as_percent_of_their_mean_size": 29.2}}}, {"quantity": "adsorption energy, in eV", "methods_and_checks": ["Plane-wave PAW in the DFT code. Sites and paths were searched on a learned potential that was corrected to each member's first method, and were converged in every semilocal one, while any hybrid's values are single points. An adsorption energy is from the clean slab and the free atom, and is negative where the atom binds. Against 26 measured adsorption energies of metal atoms, nearly all on metals, r²SCAN+rVV10's median error is 26% (0.53 eV; always guessing the measured median gives 15%), and it binds too strongly in 21. That misses our mark of 10%."], "members": [{"member": "Pd(100)", "note": "Its own record lists a doubt.", "PBEsol": -3.066, "r²SCAN+rVV10": -3.121, "RPBE": -2.138}, {"member": "Pd(111)", "note": "Its own record lists a doubt.", "PBEsol": -2.724, "r²SCAN+rVV10": -2.821, "RPBE": -1.909}], "agreement": {"margin": 0.02, "all methods": {"on_each_member's_sign": {"agree": 2, "disagree": 0}, "on_each_pair's_order": {"agree": 1, "disagree": 0}}, "r²SCAN+rVV10 against PBEsol": {"on_each_member's_sign": {"agree": 2, "disagree": 0}, "on_each_pair's_order": {"agree": 1, "disagree": 0}, "mean_difference": -0.076, "mean_absolute_difference_as_percent_of_the_mean_size": 2.6, "mean_absolute_difference_in_changes_between_members_as_percent_of_their_mean_size": 12.3}, "RPBE against PBEsol": {"on_each_member's_sign": {"agree": 2, "disagree": 0}, "on_each_pair's_order": {"agree": 1, "disagree": 0}, "mean_difference": 0.872, "mean_absolute_difference_as_percent_of_the_mean_size": 30.1, "mean_absolute_difference_in_changes_between_members_as_percent_of_their_mean_size": 33.0}}}]}